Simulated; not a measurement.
{"formula": "GaAlP2", "space_group": "R3m", "property": "point defect", "of": {"defect": "Ga on Al's site"}, "method": {"name": "DD-RSH-CAM supercell at one k-point, with the atoms held where r²SCAN left them after a search in PBEsol, and corrected for its size", "program": "VASP 6.6.1, with our DFT code for the band gap and the permittivities, and pydefect 0.10.1 for the correction", "known_error": "This sort of defect wasn't checked systematically, but donors' levels deeper than 0.1 eV were 0.4 eV from measured ones on average, and anion vacancies' 0.2 eV."}, "notes": ["Charges from +2 to −2 were calculated, in a supercell of 48 atoms whose images lie 10.2 Å apart. There, at one mean-value k-point, away from Γ, VASP relaxed 13 defect structures with PBEsol, and then, with r²SCAN, the best at each charge that the defect held. A relaxation stops, often at its first step in the second functional, once it is predicted to gain under 4 meV more in the first or 8 meV in the second, and that gain is counted. One that runs out of steps may have up to 50 meV left. The size correction (after Kumagai and Oba) uses a static permittivity of 10.4 to 10.5 by axis.", "An electron that might trap itself beside it wasn't sought. Only the nearest neighbours are listed, so longer bonds may be left out.", "The remaining notes are on the crystal's structure and ground state.", "The gap in r²SCAN is typically 20 to 30% too narrow, by our tests."], "structure": {"cell": {"a": 3.866, "c": 18.936}, "sites": [["Ga", "3a", 0, 0, 0], ["Al", "3a", 0, 0, 0.4997], ["P", "3a", 0, 0, 0.125], ["P", "3a", 0, 0, 0.6249]], "relaxed_in": "r²SCAN", "starting_structure": "a guess, made by putting other elements into another crystal's structure, and relaxing or resizing it with learned potentials"}, "values": {"host_band_gap_eV": 2.37, "stable_charges": [0], "transition_levels": []}, "ground_state": {"method": "r²SCAN", "program": "our DFT code", "energy_above_hull_meV_per_atom": 3, "magnetic_order": "none"}, "notes_on_the_results": {"notes": ["VASP then ran DD-RSH-CAM on one of the defect's structures and on the perfect cell, with the atoms held. Those are the states that were stable in r²SCAN or might become so, and the hybrid hasn't tested any other charge. The valence-band top is the perfect cell's highest level, moved by r²SCAN's step from its k-point to the true top, and the gap of 2.4 eV is DD-RSH-CAM's by our DFT code. DD-RSH-CAM's share of exact exchange falls from 100% at short range to 12% at long range, which is the inverse of the crystal's electronic permittivity, and is half way between at 0.4 Å.", "The defect is neutral at every Fermi level, with no level found in the gap. No positive state was found to be stable in the gap. No negative state was found to be stable in the gap.", "Counting from the valence-band top, the study from r²SCAN's energies, in HSE06's gap of 2.3 eV, has no level in the gap.", "At a charge of 0, it has 4 P at 2.37 Å, where Al had 4 P at 2.37 Å."]}, "run_times": {"this_property": ["Our DFT code, r²SCAN DFPT permittivity and Born charges with their ground state (4 atoms, 196 k-points, further k-points of its own for the field's response): 19 s on 4 vCPUs (AMD EPYC).", "Our DFT code, RPA@r²SCAN dielectric matrix at one q-point with its ground state (4 atoms, 4 k-points, 733 empty bands, 150 eV screening cutoff): 6 s on 4 vCPUs (AMD EPYC).", "Our DFT code, DD-RSH-CAM single point (4 atoms, 108 k-points): 11 s on 16 vCPUs (AMD EPYC).", "Our DFT code, DD-RSH-CAM's screened stand-in single point with band energies (4 atoms, 108 k-points, bands at 1 k-point): 16 s on 16 vCPUs (AMD EPYC).", "Our DFT code, r²SCAN single point (4 atoms, 108 k-points): 4 s on 4 vCPUs (AMD EPYC).", "Our DFT code, HSE06 single point with band energies (4 atoms, 108 k-points, bands at 1 k-point): 13 s on 16 vCPUs (AMD EPYC).", "Our DFT code, r²SCAN single point with band energies (4 atoms, 256 k-points, bands at 4 k-points): 3 s on 4 vCPUs (AMD EPYC).", "Our DFT code, r²SCAN DFPT Γ-point phonons, permittivity and Born charges with their ground state (4 atoms, 196 k-points, further k-points of its own for the field's response): 23 s on 4 vCPUs (AMD EPYC).", "pydefect, finite-size charge corrections, 13 runs: 1 to 3 s each on 4 vCPUs (AMD EPYC), summing to 26 s.", "Its runs, timed or not, include those on the perfect crystal, and the semilocal search for the defect's structures."]}}